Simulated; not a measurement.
{"formula": "Ba3Pd4Zn4", "space_group": "I-43m", "property": "electric field gradients and quadrupole couplings", "method": {"name": "r²SCAN", "program": "our DFT code", "known_error": "In our tests on 74 crystals, 83 quadrupole couplings of various elements lay typically 10% from the measured ones, and within 25% four times in five, though small ones can be far off."}, "notes": ["The gradients are for atoms at rest. Vzz is the tensor's principal value of largest size. A coupling is the size of eQVzz/h, for the isotope's tabulated quadrupole moment Q (Stone, IAEA, INDC(NDS)-0833, 2021).", "The gradient at Pd is what is left of large parts that cancel. In our repeats of gradients over 0.3 × 10²¹ V/m² that passed our other checks, our DFT code's and VASP's sizes differed by over a quarter at 3 of 36 sites of Pd and 12 of 55 of Pt."], "caution": "Some of these results are doubtful; see the notes after them.", "structure": {"cell": {"a": 8.012}, "sites": [["Ba", "6b", 0, 0.5, 0.5], ["Pd", "8c", 0.1268, 0.1268, 0.1268], ["Zn", "8c", 0.3078, 0.3078, 0.3078]], "relaxed_in": "r²SCAN", "starting_structure": "a calculated one from the Alexandria database"}, "values": {"sites": {"Ba": {"Vzz_1e21_V_per_m2": -14.6, "asymmetry": 0.0, "isotope": "137Ba", "quadrupole_coupling_size_MHz": 83.4, "highest_NQR_line_MHz": 41.7}, "Pd": {"Vzz_1e21_V_per_m2": -6.66, "asymmetry": 0.0, "isotope": "105Pd", "quadrupole_coupling_size_MHz": 106, "highest_NQR_line_MHz": 31.9}, "Zn": {"Vzz_1e21_V_per_m2": -8.93, "asymmetry": 0.0, "Vzz_axis": "along ⟨111⟩ (towards a neighbouring Pd)", "isotope": "67Zn", "quadrupole_coupling_size_MHz": 26.3, "highest_NQR_line_MHz": 7.9}}}, "ground_state": {"method": "r²SCAN", "program": "our DFT code", "energy_above_hull_meV_per_atom": 46, "magnetic_order": "none"}, "notes_on_the_results": {"notes": ["Among the atoms of Zn, Vzz lies along 4 different directions.", "At Ba and Pd, a coarser mesh of k-points may change the gradient by up to a quarter, or by 0.04 × 10²¹ V/m² where it is small."]}, "run_times": {"this_property": ["Our DFT code, r²SCAN single point with electric field gradients, 2 runs (11 atoms): 17 s (7×7×7 k-mesh) and 28 s (9×9×9 k-mesh) on 4 vCPUs (AMD EPYC)."]}}